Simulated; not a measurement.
{"step": "CHCC* → CCC* + H*", "face": "Ni(111)", "about": "Part of a network of reactions for the thermal atomic layer deposition of Ni on itself. The slab was cut from the crystal at rev-vdW-DF2's lattice (a = 3.497 Å), and is 6.1 Å thick, with its lowest 50% of atoms held. It's a magnet in rev-vdW-DF2, with up to 0.7 μB on an atom, and the learned potentials that proposed its structures take no spin. In rev-vdW-DF2's tests of this slab with Cl, CO and an adatom, a finer k-mesh than the energies' moved an energy of adsorption by up to 0.01 eV (0.8%), a wider cell (where the site was the same) by 0.007 eV (0.4%), and more held layers by 0.01 eV (0.6%), where the percentages are of those energies' mean size. r²SCAN+rVV10 makes the clean slab a stronger magnet than rev-vdW-DF2 does (0.81 μB an atom against 0.65), and can stand apart on it: counted from CH₄ and H₂, it puts a C atom 0.48 eV higher, against at most 0.13 on the pure metals without spin.", "method": "Plane-wave PAW DFT in our DFT code. rev-vdW-DF2 made the structures and vibrations, from starts that learned potentials proposed, and r²SCAN+rVV10, optB88-vdW and RPBE are single points on those structures. optB88-vdW is close kin to rev-vdW-DF2, so their agreement shows little, and RPBE has no dispersion, so it binds large fragments too weakly. A star marks what is adsorbed. Each fragment is alone in its cell on a clean face, where a film that grows is crowded and rough. Energies are electronic, with no zero-point energy unless they say so. The slab is Ni64, with its lowest 32 atoms held, in a cell of 0.85 nm² by 22.5 Å, with a dipole correction. Its k-mesh is 2×2 shifted for structures and 3×3 shifted for energies, which are extrapolated from a Gaussian smearing of 0.2 eV. Each energy had a search for lower electronic states. rev-vdW-DF2's also tested for a magnet, and the other methods have spin only where it found one. Wavenumbers are with the slab held still, so by the reduced mass the stretch of a bond to one of its atoms is too low, by up to about half where that atom is much the lighter. Reactants and products are each at their lowest found, and apart, from runs that aren't among those timed here. Atoms count as bonded within 1.22 times the sum of their covalent radii plus 0.1 Å, and hollows of different stacking aren't told apart.", "search": "The learned potential PET-MAD began 18 scans and 40 guesses with the bonds half made, and refined the lowest, which it also tried at 24 other places. Another learned potential climbed from 32 copies of the lowest tops. DFT tried 3 of the lowest paths, and a lower one may exist. Moves between sites and conformers are taken to be faster than the step. One calculator jumped between all these structures, which is the likely cause of any warning on its trajectory's energy.", "known_errors": ["Against 15 barriers of small molecules on Ru, Rh, Ir and NiAl, derived from measurements (three are those of functionals that match molecular beams, one of them RPBE), the mean absolute error was 0.41 eV (46% of the mean size) in rev-vdW-DF2, 0.50 (55%) in r²SCAN+rVV10, 0.35 (39%) in optB88-vdW and 0.16 (18%) in RPBE. On average rev-vdW-DF2 put the 7 from the gas 0.56 eV (77%) too low, the 5 splittings on the surface 0.29 eV (31%) too low and the 3 recombinations 0.28 eV (22%) too high. In rev-vdW-DF2, 29 differences between them of over 0.2 eV (0.87 on average) were 58% off, and 86% had the right sign. So rev-vdW-DF2 missed our pass mark (0.2 eV and 25%, with differences under 50% off and 85% right in sign). RPBE met it. Trends between faces are barely tested. No measured case had a halogen, a precursor or a large ligand, or was on Mo or a silicide.", "A random 162 steps were searched again on PET-MAD alone, about three times as hard and from another seed. In rev-vdW-DF2 its top was over 0.1 eV lower (about 14% of a typical barrier) in 24, and that much higher in 11. Only 10 of the lower ones were converged saddles that lead to the products, and those were at most 0.5 eV lower.", "As a test of the program alone, VASP made r²SCAN+rVV10 single points on the same structures for 1099 steps of smaller fragments without spin. Its barriers differed from our DFT code's by a mean 0.004 eV (0.6% of their mean size), and by at most 0.03."], "outcome": "The top is a saddle that was converged on DFT's forces, with a negative curvature along its mode. DFT relaxations from its two sides gave the structures before and after it. Those could stop at 0.05 eV/Å, so either may be a shelf and no true minimum.", "top_above_the_reactants_eV": {"rev-vdW-DF2": 1.16, "r²SCAN+rVV10": 1.14, "optB88-vdW": 1.23, "RPBE": 1.29, "range": "0.15 eV, 12% of their mean size (0.09 eV without RPBE)"}, "reaction_energy_eV": {"rev-vdW-DF2": 0.37, "r²SCAN+rVV10": 0.37, "optB88-vdW": 0.42, "RPBE": 0.49, "range": "0.12 eV, 29% of their mean size (0.05 eV without RPBE)", "signs": "agree"}, "rates": {"about": "By transition-state theory, at kT/h over the highest in free energy of the top and the two sides, with no tunnelling, diffusion or count of equivalent paths. Where two fragments meet, a constant is per site, and is to be multiplied by both coverages. The adsorbate's atoms vibrate harmonically on a rigid slab, with imaginary modes and those under 50 cm⁻¹ raised to that, which understates the entropy of what is loosely bound.", "°C": [200, 300, 400], "forward": {"rev-vdW-DF2_zero_point_change_to_the_top_eV": -0.15, "rev-vdW-DF2_prefactor_over_the_top_at_300_°C_per_s": "1.6e+13", "log10_rate_constant_per_s": {"rev-vdW-DF2": [2.4, 4.3, 5.7], "r²SCAN+rVV10": [2.6, 4.5, 5.9], "optB88-vdW": [1.6, 3.7, 5.2], "RPBE": [1.0, 3.2, 4.8], "range": [1.6, 1.3, 1.1], "range_without_RPBE": [1.0, 0.8, 0.7]}}, "backward": {"rev-vdW-DF2_zero_point_change_to_the_top_eV": -0.05, "rev-vdW-DF2_prefactor_over_the_top_at_300_°C_per_s": "2.0e+13", "log10_rate_constant_per_s": {"rev-vdW-DF2": [5.3, 6.8, 7.8], "r²SCAN+rVV10": [5.5, 6.9, 7.9], "optB88-vdW": [5.0, 6.6, 7.6], "RPBE": [5.2, 6.7, 7.7], "range": [0.5, 0.3, 0.3], "range_without_RPBE": [0.5, 0.3, 0.3]}}}, "in_rev-vdW-DF2": {"apart": {"CHCC*": "C to 3 Ni; C to 2 Ni (×2)", "CCC*": "C to 3 Ni (×2); C to 1 Ni", "H*": "H to 3 Ni"}, "along_the_path": {"before": {"eV_against_the_top_on_the_structures_mesh": -1.16, "parting_C3–H4_Å": 1.09, "bonded": "C to 3 Ni; C to 2 Ni (×2)"}, "top": {"eV_against_the_top_on_the_structures_mesh": 0.0, "parting_C3–H4_Å": 1.62, "bonded": "C to 3 Ni (×2); C to 1 Ni; H to 1 Ni"}, "after": {"eV_against_the_top_on_the_structures_mesh": -0.73, "parting_C3–H4_Å": 2.7, "bonded": "C to 3 Ni (×2); C to 1 Ni; H to 3 Ni"}}, "at_the_top": {"bonds_to_the_slab_Å": {"C1–Ni(s)": [1.84, 1.91, 2.02], "C2–Ni(s)": [1.99], "C3–Ni(s)": [1.82, 1.89, 2.05], "H4–Ni(s)": [1.52]}, "own_bonds_Å": {"C1–C2": 1.35, "C2–C3": 1.35}, "bader_charge_e": -0.94, "bader_charges_e": {"C1": -0.33, "C2": -0.27, "C3": -0.33, "H4": -0.01}, "work_function_eV": {"clean": 5.33, "with_it": 5.26}, "d_band_centre_of_the_bonded_atoms_when_clean_eV": -1.46, "moment_of_the_cell_μB": {"clean": 41.45, "with_it": 39.3}, "largest_move_of_a_slab_atom_Å": 0.2, "wavenumbers_cm-1": "946i 170 260 281 358 394 451 472 518 1160 1507 1732", "structure_Å": "C1 0.00 0.00 1.29; C2 1.28 -0.12 1.68; C3 2.56 0.00 1.27; H4 3.38 1.38 1.49; Ni(s) 0.02 -1.47 0.08; Ni(s) -1.24 0.73 0.16; Ni(s) 1.25 0.82 -0.07; Ni(s) 2.55 -1.47 0.07; Ni(s) 3.83 0.74 0.19"}}, "run_times": ["a search for a fragment's poses with the learned potential PET-MAD (68 atoms): 569 s on 16 vCPUs (Intel Xeon).", "a search for a step's saddles with the learned potential PET-MAD (68 atoms): 611 s on 16 vCPUs (Intel Xeon).", "rev-vdW-DF2 search for a saddle and its ends in our DFT code, with the learned potential PET-MAD choosing the steps, 2 runs (68 atoms): 575 to 1,771 s each on 16 vCPUs (AMD EPYC, Intel Xeon).", "rev-vdW-DF2 relaxation of a slab in our DFT code (64 atoms): 78 s on 16 vCPUs (AMD EPYC).", "rev-vdW-DF2 single point on a slab in our DFT code, with a search for lower electronic states, 3 runs (64 to 68 atoms): 145 to 207 s each on 16 vCPUs (AMD EPYC, Intel Xeon).", "r²SCAN+rVV10 single point on a slab in our DFT code, with a search for lower electronic states, 2 runs (64 to 68 atoms): 550 to 784 s each on 16 vCPUs (AMD EPYC, Intel Xeon).", "optB88-vdW single point on a slab in our DFT code, with a search for lower electronic states, 2 runs (64 to 68 atoms): 158 to 327 s each on 16 vCPUs (AMD EPYC, Intel Xeon).", "RPBE single point on a slab in our DFT code, with a search for lower electronic states, 2 runs (64 to 68 atoms): 316 to 422 s each on 16 vCPUs (Intel Xeon).", "searches for saddles and their ends with a learned potential, and not DFT (68 atoms): 18 s on one shared H100.", "rev-vdW-DF2 force constants of an adsorbate by finite differences in our DFT code (68 atoms): 396 s on 16 vCPUs (AMD EPYC)."]}